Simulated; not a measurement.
{"formula": "HgGeI2", "space_group": "R3m", "property": "Bader charges", "method": {"name": "r²SCAN+rVV10, with Bader's analysis of the density", "program": "our DFT code", "known_error": "In our tests on over 100 crystals, our DFT code's and VASP's mean charges of an element differed by 0.01 e in the median, and by about 0.3 e at most, in perchlorates, where our DFT code's match a calculation with all the electrons."}, "notes": ["A Bader charge is not an oxidation state: in a salt it's usually smaller, and in an alloy it also counts how the atoms share the space.", "Our own script averages the atoms' charges, and gives any maximum of the density on a bond between two like atoms of a non-metal or metalloid to those atoms.", "The values leave out spin–orbit coupling.", "The remaining notes are on the crystal's structure and ground state.", "The gap of a halide in r²SCAN+rVV10 is typically 25 to 35% too narrow, by our tests.", "With spin–orbit coupling a gap in r²SCAN+rVV10 is usually too narrow, so it needn't be nearer the real one than the gap without."], "caution": "The crystal's structure or ground state is in some doubt; see the notes after the results.", "structure": {"cell": {"a": 4.159, "c": 28.67}, "sites": [["Hg", "3a", 0, 0, 0], ["Ge", "3a", 0, 0, 0.1669], ["I", "3a", 0, 0, 0.5624], ["I", "3a", 0, 0, 0.7715]], "relaxed_in": "r²SCAN+rVV10", "starting_structure": "a calculated one from the Alexandria database"}, "values": {"mean_charges_e": {"Hg": -0.01, "Ge": 0.73, "I": -0.36}, "mean_basin_volumes_Å3": {"Hg": 42.5, "Ge": 19.0, "I": 40.8}}, "ground_state": {"method": "r²SCAN+rVV10", "program": "our DFT code", "energy_above_hull_meV_per_atom": 113, "magnetic_order": "none"}, "notes_on_the_results": {"notes": ["The remaining notes are on the crystal's structure and ground state.", "The crystal's strongest bonds, judged by their lengths, formed layers before its relaxation, and now form a three-dimensional network."]}, "run_times": {"this_property": ["Our DFT code, r²SCAN+rVV10 single point with Bader charges (4 atoms, 338 k-points): 18 s on 4 vCPUs (Intel Xeon)."]}}